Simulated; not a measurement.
{"formula": "CaGeS2", "space_group": "Pmc2_1", "property": "relaxed structure and formation energy", "method": {"name": "r²SCAN", "program": "dft", "known_error": "On compounds other than oxides and halides in our tests, it missed measured formation enthalpies by 0.06 eV per atom and volumes by 1.6% on average. Its competing phases and elements may have used any of our builds. Put on one zero, their energies agreed within 0.13 meV per atom in nine of ten, but about one magnetic run in fifty ended in another state."}, "notes": ["A learned potential took the relaxation's first steps, and DFT finished it. No distortion of lower symmetry was looked for, except any that an order of spins or orbitals brings, so the crystal may be unstable against one.", "The hull is built from a list of measured and predicted phases of these elements, in the same method. Most of those were relaxed by a learned potential and then loosely by DFT, which in a few left the potential's cell as it was.", "A label such as S1 counts that element's sites, in the structure's order.", "The formation energy is relative to fcc Ca, diamond Ge and orthorhombic S₈.", "Our list of phases has no other structure of this formula, so none was compared."], "structure": {"cell": {"a": 3.929, "b": 3.971, "c": 10.846}, "sites": [["Ca", "2a", 0, 0.1901, 0], ["Ge", "2b", 0.5, 0.3786, 0.2346], ["S", "2a", 0, 0.2402, 0.7252], ["S", "2b", 0.5, 0.3097, 0.4454]], "relaxed_in": "r²SCAN", "before_relaxation": {"source": "a calculated one from the Open Quantum Materials Database", "space_group": "Pmc2_1", "cell": {"a": 3.968, "b": 3.963, "c": 10.943}, "sites": [["Ca", "2a", 0, 0.1728, 0], ["Ge", "2b", 0.5, 0.3839, 0.2405], ["S", "2a", 0, 0.2257, 0.7305], ["S", "2b", 0.5, 0.3269, 0.4538]]}}, "values": {"formation_energy_eV_per_atom": -1.321, "energy_above_hull_meV_per_atom": 87, "cohesive_energy_eV_per_atom": 4.29, "band_gap_eV": 0.84, "gap_is_direct": true, "least_direct_gap_eV": 0.84, "density_g_per_cm3": 3.47, "volume_Å3_per_atom": 21.16, "magnetic_order": "none", "dimensions_of_bonding": 3, "is_polar": true, "nearest_neighbours_Å": {"Ge–S": 2.3, "Ca–S": 2.85}, "neighbours": {"Ca": "7 S at 2.85 to 3.33 Å and 2 Ge at 3.30 Å", "Ge": "5 S (1 at 2.30, 2 at 2.48 and 2 at 3.15 Å) [GeS₃ trigonal pyramid; 1 more S at 3.37 Å]", "S1": "4 Ge (2 at 2.48 and 2 at 3.15 Å, the nearest two 105° apart) and 3 Ca (1 at 2.98, 1 at 2.99 and 1 at 3.33 Å)", "S2": "1 Ge at 2.30 Å and 4 Ca (2 at 2.85 and 2 at 2.86 Å)"}, "shortest_distances_of_other_pairs_Å": {"Ca–Ca": 3.93, "Ge–Ge": 3.93}, "lowest_mixture_of_other_formulas": [{"formula": "Ca2GeS4", "space_group": "Pnma", "share_of_atoms": 0.875, "formation_energy_eV_per_atom": -1.609, "structure_is_from": "the Materials Project"}, {"formula": "Ge", "share_of_atoms": 0.125}], "energy_above_that_mixture_meV_per_atom": 87}, "notes_on_the_results": {"notes": ["Through its 7 S, Ca shares faces with 2 Ca, edges with 2 Ca and 6 Ge, and corners with 8 Ca and 4 Ge. Through its 5 S, Ge shares edges with 6 Ca and 4 Ge, and corners with 4 Ca and 4 Ge (Ge–S–Ge 166°).", "No moments survive from a start with parallel spins.", "The band gap is direct, at the zone-boundary point k = (0, 0.5, 0). Here k is in the reciprocal axes of the conventional cell.", "At its size, the gap in r²SCAN is typically 20 to 40% too narrow, by our tests, and can be under half the real one."]}, "run_times": {"relaxation_and_ground_state": ["The learned potential PET-MAD, first guess at the structure, which DFT may not use (8 atoms): 14 s on 4 vCPUs (AMD EPYC).", "r²SCAN single point, 2 runs (8 atoms): 14 s (60 k-points, spin-polarised) and 17 s (240 k-points) on 4 vCPUs (AMD EPYC).", "r²SCAN relaxation (8 atoms, 60 k-points, 7 steps): 18 s on 4 vCPUs (AMD EPYC).", "r²SCAN single point with band energies (8 atoms, 128 k-points, bands at 156 k-points): 11 s on 16 vCPUs (AMD EPYC).", "r²SCAN single point with band energies (8 atoms, 128 k-points, bands at 22 k-points): 14 s on 4 vCPUs (AMD EPYC).", "Together these used 8.1 vCPU-minutes."]}}